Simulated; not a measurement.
{"formula": "Ba3V2O8", "space_group": "R-3m", "property": "Seebeck coefficient against doping and temperature", "of": {"carriers": "holes"}, "method": {"name": "Boltzmann equation at a constant relaxation time, on HSE06's bands with spin–orbit coupling, as our own script fitted them to its levels and r²SCAN's", "program": "The DFT code and BoltzTraP2 26.3.1", "known_error": "In our only tests with gaps over 1 eV in r²SCAN, on three oxides and TiCoSb, whose gaps reach 2.2 eV, it fell short of all 14 measured coefficients, typically by a third."}, "notes": ["BoltzTraP2 interpolated the bands from 60 k-points that symmetry leaves distinct, and misses further points near the edges by about 2 meV.", "Each mass is that of one parabolic band with as many holes and the same conductivity or Seebeck coefficient.", "The values without an axis are for grains of all orientations side by side.", "While one sign of carrier conducts, the coefficient depends on how the relaxation time changes with energy, and not on its length. The second set of values has scattering in proportion to the density of states, which in doped crystals missed measurements by more, nearly always falling short, and sometimes had the wrong sign.", "Doping only moves the Fermi level in the static crystal's bands, which is crude at 10²¹ per cm³. Phonon drag and polarons are left out, and whether the crystal can be so doped or so heated isn't calculated.", "The remaining notes are on the crystal's structure and ground state.", "In our tests on thirteen oxides of pentavalent V, the gap in r²SCAN was from 13% narrower than the measured one to 30% wider, and more often wider."], "caution": "Some of these results are doubtful; see the notes after them.", "structure": {"cell": {"a": 5.79, "c": 21.345}, "sites": [["Ba", "3a", 0, 0, 0], ["Ba", "6c", 0, 0, 0.2051], ["V", "6c", 0, 0, 0.4072], ["O", "6c", 0, 0, 0.3277], ["O", "18h", 0.161, 0.839, 0.5657]], "relaxed_in": "r²SCAN", "starting_structure": "a measured one from the Crystallography Open Database"}, "values": {"net_doping_per_cm3": [1e+18, 1e+19, 1e+20, 1e+21], "seebeck_coefficient_microvolt_per_K": {"300 K": [695, 497, 305, 141], "600 K": [806, 607, 410, 220], "900 K": [852, 654, 456, 260]}, "seebeck_coefficient_with_scattering_by_density_of_states_microvolt_per_K": {"300 K": [588, 391, 203, 52], "600 K": [717, 519, 322, 140], "900 K": [786, 588, 391, 200]}, "seebeck_coefficient_by_axis_microvolt_per_K": {"a": {"300 K": [689, 491, 299, 138], "600 K": [814, 616, 419, 232], "900 K": [870, 671, 473, 279]}, "c": {"300 K": [699, 502, 309, 143], "600 K": [799, 601, 403, 211], "900 K": [838, 639, 441, 244]}}, "conductivity_over_relaxation_time_1e18_per_ohm_m_s": {"300 K": [0.0079, 0.079, 0.77, 6.2], "600 K": [0.0048, 0.048, 0.47, 4.3], "900 K": [0.0033, 0.033, 0.33, 3.1]}, "conductivity_over_relaxation_time_by_axis_1e18_per_ohm_m_s": {"a": {"300 K": [0.0051, 0.051, 0.49, 3.9], "600 K": [0.0031, 0.031, 0.3, 2.8], "900 K": [0.0023, 0.023, 0.23, 2.2]}, "c": {"300 K": [0.014, 0.14, 1.3, 11], "600 K": [0.0081, 0.081, 0.8, 7.3], "900 K": [0.0054, 0.054, 0.54, 5.0]}}, "fermi_level_below_the_valence_band_top_eV": {"300 K": [-0.14, -0.08, -0.01, 0.06], "600 K": [-0.36, -0.24, -0.12, 0.01], "900 K": [-0.6, -0.43, -0.25, -0.06]}, "conductivity_mass_in_electron_masses": {"300 K": [3.6, 3.6, 3.7, 4.5], "600 K": [5.9, 5.9, 6.0, 6.6], "900 K": [8.4, 8.4, 8.5, 9.0]}, "seebeck_mass_in_electron_masses": {"300 K": [4.8, 4.8, 4.9, 5.6], "600 K": [5.6, 5.6, 5.6, 5.7], "900 K": [5.4, 5.4, 5.4, 5.3]}, "highest_power_factor_over_relaxation_time_1e10_W_per_m_K2_s": {"300 K": 12, "600 K": 21, "900 K": 21}, "doping_at_that_power_factor_per_cm3": {"300 K": 9e+20, "600 K": 1e+21, "900 K": 1e+21}, "seebeck_coefficient_at_that_power_factor_microvolt_per_K": {"300 K": 146, "600 K": 220, "900 K": 260}, "gap_of_these_bands_eV": 5.37}, "ground_state": {"method": "r²SCAN", "program": "dft", "energy_above_hull_meV_per_atom": 0, "magnetic_order": "none"}, "notes_on_the_results": {"notes": ["The bands are r²SCAN's, corrected by a fit to HSE06's own levels at 35 k-points. Near the edges the fit misses a point that is left out of it by about 4 meV, on average.", "The bands have a gap of 5.37 eV, against a gap of 4.18 eV in r²SCAN with spin–orbit coupling.", "Within 0.3 eV of their top, the valence bands have maxima at the zone-boundary point k = (0, 0, 1.5) (one valley), at the zone-boundary point k = (0, 0, 1.5) (one valley, 0.03 eV lower), at the zone-boundary point k = (0, 0, 1.5) (one valley, 0.16 eV lower) and at the zone-boundary point k = (0.5, 0, 0.5) (3 valleys, 0.29 eV lower). Here k is in the reciprocal axes of the conventional cell. Valleys with a barrier of under 15 meV between them count as one.", "The highest power factor is sought among the dopings of 10¹⁷ to 10²¹ per cm³ that give the coefficient the carriers' own sign, and leave the Fermi level within 0.5 eV of the gap. At 600 and 900 K it is still rising at one of those limits."]}, "run_times": {"this_property": ["r²SCAN+SOC single point with band energies, 4 runs (13 atoms, 4×4×4 k-mesh): from 10 s (bands at 5 k-points) to 33 s (bands at 68 k-points) on 16 vCPUs (AMD EPYC), summing to 72 s.", "Gaussian-process model of a hybrid's correction to the bands, 3 runs: 1 s each on 4 vCPUs (Intel Xeon), summing to 3 s.", "HSE06+SOC single point with band energies, 2 runs (13 atoms, 25 k-points, light settings): 4.0 min (bands at 12 k-points) and 6.1 min (bands at 18 k-points) on 16 vCPUs (AMD EPYC).", "BoltzTraP2, band interpolation and Boltzmann transport (13 atoms, 14 bands, 60 irreducible k-points): 5 s on 4 vCPUs (Intel Xeon).", "BoltzTraP2, band interpolation and search for valleys (13 atoms, 14 bands, 60 irreducible k-points): 2 s on 4 vCPUs (Intel Xeon).", "Together these used 3.0 vCPU-hours."]}}